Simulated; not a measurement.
{"formula": "Fe2P2O7", "space_group": "P-1", "property": "magnetic ground state among collinear orders", "method": {"name": "r²SCAN+U (U = 2.5 eV on Fe)", "program": "dft", "known_error": "On oxides and halides with a U in our tests, it told rightly whether a magnet has a net moment or is an antiferromagnet in 158 of 184, missed measured ordered moments by 0.3 μB on average, and gave an order to 10 of 11 that really have none."}, "notes": ["The moments are spins alone, and a site's is that within a sphere whose radius is about 0.4 of its atom's shortest bond.", "A label such as O2 counts that element's sites, in the structure's order.", "In our tests on oxides, the gap in r²SCAN with a U missed measured ones by 0.5 eV on average, and was about as often too wide as too narrow."], "caution": "Some of these results are doubtful; see the notes after them.", "structure": {"cell": {"a": 4.503, "b": 5.253, "c": 5.525, "alpha": 103.7, "beta": 97.93, "gamma": 99.09}, "sites": [["Fe", "2i", 0.4826, 0.318, 0.6991], ["P", "2i", 0.0914, 0.784, 0.7868], ["O", "1a", 0, 0, 0], ["O", "2i", 0.2126, 0.3812, 0.3699], ["O", "2i", 0.2757, 0.9351, 0.6355], ["O", "2i", 0.2786, 0.6223, 0.9195]], "relaxed_in": "r²SCAN+U (U = 2.5 eV on Fe)", "starting_structure": "a measured one from the Crystallography Open Database"}, "values": {"magnetic_order": "antiferromagnetic", "kind_of_order_is_decided_in_this_method": true, "net_moment_μB_per_formula_unit": 0.0, "site_moments_μB": {"Fe": [3.43, -3.43], "O2": [0.04, -0.04], "O4": [0.04, -0.04]}, "list_of_orders": [{"order": "the ground state's order (spins opposed in none of the Fe–Fe pairs at 3.24 Å, none at 3.39 Å, all at 3.58 Å and none at 4.50 Å)", "energy_meV_per_magnetic_atom": -2.7}, {"order": "spins opposed in none of the Fe–Fe pairs at 3.24 Å, none at 3.39 Å, all at 3.58 Å and all at 4.50 Å", "energy_meV_per_magnetic_atom": -2.0}, {"order": "spins opposed in none of the Fe–Fe pairs at 3.24 Å, none at 3.39 Å, none at 3.58 Å and all at 4.50 Å", "energy_meV_per_magnetic_atom": -1.8}, {"order": "spins opposed in none of the Fe–Fe pairs at 3.24 Å, all at 3.39 Å, none at 3.58 Å and all at 4.50 Å", "energy_meV_per_magnetic_atom": -1.1}, {"order": "spins opposed in all of the Fe–Fe pairs at 3.24 Å, none at 3.39 Å, none at 3.58 Å and none at 4.50 Å", "energy_meV_per_magnetic_atom": -1.0}, {"order": "parallel spins", "energy_meV_per_magnetic_atom": 0}]}, "ground_state": {"method": "r²SCAN+U", "program": "dft", "energy_above_hull_meV_per_atom": 0}, "notes_on_the_results": {"notes": ["By their coarse meshes of k-points, the list's energies can be several meV off.", "Spins are parallel out to 3.39 Å, and opposed in all of the Fe–Fe pairs at 3.58 Å and in none at 4.50 Å. The spins form (010) layers 1.8 to 3.2 Å apart, two up and two down.", "This is the lowest state found from 17 collinear starts. The list's distances and energies, per Fe, are from rougher runs with fewer k-points, on the structure relaxed from parallel spins. With the full k-points, and relaxed only where that promised a gain, this state lies 2.7 meV per Fe below parallel spins. The list leaves out further states, from −0.5 up.", "The electrons with a U may settle in several states, and this is the lowest that a search found in this cell."]}}